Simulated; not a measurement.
{"formula": "BiPuO4", "space_group": "I4_1/amd", "property": "relaxed structure and formation energy", "method": {"name": "r²SCAN+U (U = 1 eV on Pu)", "program": "dft", "known_error": "On 18 oxides and halides of Np and Pu in our tests, each left out of the fit of its elements' energies, it missed measured formation enthalpies by 0.04 eV per atom on average, but, partly against estimated enthalpies, it put some halides 0.05 to 0.27 too low."}, "notes": ["A learned potential took the relaxation's first steps, and DFT finished it. No distortion of lower symmetry was looked for, except any that an order of spins or orbitals brings, so the crystal may be unstable against one.", "The values with spin–orbit coupling rest on a further run, with no atom moved and the spins started along c. All the others leave it out. Without spin–orbit coupling, the formation energy of a compound of Pb or Bi is probably too low.", "The hull is built from a list of measured and predicted phases of these elements, in the same method. Most of those were relaxed by a learned potential and then loosely by DFT, which in a few left the potential's cell as it was.", "The energies of the metals with a U, and of O₂, F₂ and Cl₂, each have a shift that is fitted to measured formation enthalpies.", "The density takes Pu's mass number as 244.", "The states at the Fermi level are averaged over about 0.1 eV.", "The formation energy is relative to rhombohedral Bi, Pu's fitted energy and O₂'s fitted energy.", "The moments on plutonium are the spins alone, without the orbital moment, which opposes the spin and is usually as large or larger. The real moments on plutonium, and their order, may be quite different, or they may vanish.", "Plutonium has no stable isotope, so this crystal is radioactive.", "The formation energy isn't corrected for spin–orbit coupling.", "r²SCAN+U can choose the wrong magnetic order, or give one to a crystal that really has none."], "caution": "Some of these results are doubtful; see the notes after them.", "values": {"formation_energy_eV_per_atom": -2.337, "energy_above_hull_meV_per_atom": 69, "band_gap_eV": 0.0, "states_at_fermi_level_per_eV_per_atom": 0.26, "unenhanced_sommerfeld_coefficient_mJ_per_K2_per_mol_of_atoms": 0.61, "density_g_per_cm3": 10.76, "volume_Å3_per_atom": 13.3, "magnetic_order": "ferromagnetic", "kind_of_order_is_decided_in_this_method": true, "net_moment_μB_per_formula_unit": 3.18, "band_gap_with_spin_orbit_eV": 0.0, "states_at_fermi_level_with_spin_orbit_per_eV_per_atom": 0.27, "dimensions_of_bonding": 3, "is_polar": false, "nearest_neighbours_Å": {"Pu–O": 2.31, "Bi–O": 2.39}, "neighbours": {"Bi": "8 O at 2.39 Å [BiO₈ cube]", "Pu": "8 O at 2.31 Å [PuO₈ cube]", "O": "2 Pu at 2.31 Å and 2 Bi at 2.39 Å"}, "shortest_distances_of_other_pairs_Å": {"Bi–Pu": 3.83, "Bi–Bi": 3.84, "Pu–Pu": 3.84}, "lowest_mixture_of_other_formulas": [{"formula": "BiO2", "space_group": "C2/c", "share_of_atoms": 0.5, "formation_energy_eV_per_atom": -1.199, "structure_is_from": "the Materials Project"}, {"formula": "PuO2", "space_group": "Fm-3m", "share_of_atoms": 0.5, "formation_energy_eV_per_atom": -3.613, "structure_is_from": "the Materials Project"}], "energy_above_that_mixture_meV_per_atom": 69}, "structure": {"origin_choice": 2, "cell": {"a": 5.421, "c": 10.858}, "sites": [["Bi", "4a", 0, 0.75, 0.125], ["Pu", "4b", 0, 0.25, 0.375], ["O", "16f", 0.263, 0, 0]], "relaxed_in": "r²SCAN+U (U = 1 eV on Pu)", "before_relaxation": {"source": "a calculated one, made by putting other elements into a structure from the Materials Project or the Crystallography Open Database and relaxing it with the learned potential PET-OMat", "space_group": "I4_1/amd", "origin_choice": 2, "cell": {"a": 5.473, "c": 10.803}, "sites": [["Bi", "4a", 0, 0.75, 0.125], ["Pu", "4b", 0, 0.25, 0.375], ["O", "16f", 0.2702, 0, 0]]}}, "notes_on_the_results": {"notes": ["Through its 8 O, Bi shares edges with 4 Bi and 8 Pu. Through its 8 O, Pu shares edges with 8 Bi and 4 Pu.", "Learned potentials relaxed some other structures of this formula and put them higher, and DFT didn't calculate them. The nearest is in space group P2_1/c, and is estimated to lie about 175 meV per atom higher.", "The relaxed crystal is itself among the listed phases, one from OQMD.", "Occupations of the f shells' natural orbitals, out of 1 for each spin, with U = 1 eV on Pu: Pu, majority 0.98, 0.96 × 2, 0.79, 0.24, 0.16 × 2 and minority 0.17, 0.09 × 2, 0.07, 0.04 × 3. These 5f orbitals are found without spin–orbit coupling, which would mix them, so the real states are combinations of them.", "The electrons with a U may settle in several states, and this is the lowest that a search found in this cell.", "Its electrons could fill whole bands, but these overlap the next by at least 1.17 eV.", "The crystal comes out as a metal with its U, which suits insulators: a U favours moments, and an order of charges or orbitals that would open a gap can be missed."]}, "run_times": {"relaxation_and_ground_state": ["r²SCAN+U single point, 7 runs (12 atoms, spin-polarised): from 8 s (32 k-points, light settings) to 54 s (147 k-points, light settings) on 4 vCPUs (Intel Xeon), summing to 3.4 min.", "r²SCAN+U single point, 8 runs (spin-polarised): from 14 s (12 atoms, 600 k-points) to 2.7 min (24 atoms, 64 k-points, light settings) on 16 vCPUs (Intel Xeon), summing to 10 min.", "r²SCAN+U single point (48 atoms, 256 k-points, spin-polarised): 8.2 min on 32 vCPUs (Intel Xeon).", "r²SCAN+U search for the lowest filling of the orbitals, 2 runs (12 atoms, 16 k-points, spin-polarised, light settings): 7 to 56 s each on 4 vCPUs (Intel Xeon).", "r²SCAN+U relaxation, 3 runs (spin-polarised): from 51 s (12 atoms, 245 k-points, 6 steps) to 24 min (48 atoms, 75 k-points, 9 steps) on 16 vCPUs (Intel Xeon), summing to 29 min.", "r²SCAN+U single point with band energies, 4 runs (12 atoms, 1,024 k-points, spin-polarised): from 37 s (bands at 153 k-points) to 48 s (bands at 15 k-points) on 16 vCPUs (Intel Xeon), summing to 2.9 min.", "r²SCAN+U single point with density of states (12 atoms, 147 k-points, 1,176-point k-mesh for the density of states, spin-polarised): 19 s on 16 vCPUs (Intel Xeon).", "r²SCAN+U+SOC single point with density of states (12 atoms, 147 k-points, 1,176-point k-mesh for the density of states): 91 s on 16 vCPUs (Intel Xeon).", "Together these used 16 vCPU-hours."]}}